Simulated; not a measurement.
{"series": "Responses to fields and strains: Fluorite oxides with 1 Mg on cation sites and 1 anion vacancy, in a cell of 32 formula units, as a (001) film at -3% strain", "what_changes": "the host", "about": "These values are gathered from the members' own records, and the series may have further members that aren't given here. A pair of members is compared in the methods that have both. The methods disagree on it if two put it in opposite orders, each by more than any stated margin, and it's otherwise too close to tell if one is within that margin. Signs are counted likewise. A percentage is null where the mean size is within the margin. Agreement between methods doesn't show that they're right.", "quantities": [{"quantity": "the polar phase's static permittivity normal to the film", "methods_and_checks": ["DFT, for one domain at 0 K, from structures that the learned potential PET-MAD proposed. Each functional has its own relaxations. Against measurements, the static permittivity of stress-free cells in r²SCAN+rVV10 had errors of −31 to +145% (8 values) in HfO2 and its alloys and −11 to +27% (6 values) in ZrO2 and its alloys."], "members": [{"member": "Hf0.5Zr0.5O2", "r²SCAN+rVV10": 24.7, "r²SCAN": 24.8, "PBEsol": 25.3, "LDA": 25.1}, {"member": "HfO2", "r²SCAN+rVV10": 21.2, "r²SCAN": 21.5, "PBEsol": 22.0, "LDA": 21.2}, {"member": "ZrO2", "r²SCAN+rVV10": 27.9, "r²SCAN": 28.0, "PBEsol": 28.5, "LDA": 28.5}], "agreement": {"margin": 0.3, "all methods": {"on_each_member's_sign": {"agree": 3, "disagree": 0}, "on_each_pair's_order": {"agree": 3, "disagree": 0}}, "r²SCAN against r²SCAN+rVV10": {"on_each_member's_sign": {"agree": 3, "disagree": 0}, "on_each_pair's_order": {"agree": 3, "disagree": 0}, "mean_difference": 0.167, "mean_absolute_difference_as_percent_of_the_mean_size": 0.7, "mean_absolute_difference_in_changes_between_members_as_percent_of_their_mean_size": 3.0}, "PBEsol against r²SCAN+rVV10": {"on_each_member's_sign": {"agree": 3, "disagree": 0}, "on_each_pair's_order": {"agree": 3, "disagree": 0}, "mean_difference": 0.667, "mean_absolute_difference_as_percent_of_the_mean_size": 2.7, "mean_absolute_difference_in_changes_between_members_as_percent_of_their_mean_size": 3.0}, "LDA against r²SCAN+rVV10": {"on_each_member's_sign": {"agree": 3, "disagree": 0}, "on_each_pair's_order": {"agree": 3, "disagree": 0}, "mean_difference": 0.333, "mean_absolute_difference_as_percent_of_the_mean_size": 1.4, "mean_absolute_difference_in_changes_between_members_as_percent_of_their_mean_size": 9.0}}}, {"quantity": "the polar phase's e33, in C/m²", "methods_and_checks": ["DFT, for one domain at 0 K, from structures that the learned potential PET-MAD proposed. Each functional has its own relaxations. Signs are for an axis along the polarisation, as counted from the fluorite structure. This quantity wasn't checked against measurements in HfO2 or ZrO2."], "members": [{"member": "Hf0.5Zr0.5O2", "r²SCAN+rVV10": -0.23, "r²SCAN": -0.04, "PBEsol": -0.19, "LDA": -0.4}, {"member": "HfO2", "r²SCAN+rVV10": -0.29, "r²SCAN": -0.13, "PBEsol": -0.24, "LDA": -0.43}, {"member": "ZrO2", "r²SCAN+rVV10": -0.28, "r²SCAN": -0.05, "PBEsol": -0.23, "LDA": -0.52}], "agreement": {"margin": 0.015, "all methods": {"on_each_member's_sign": {"agree": 3, "disagree": 0}, "on_each_pair's_order": {"agree": 1, "disagree": 1, "too_close_to_tell": 1}}, "r²SCAN against r²SCAN+rVV10": {"on_each_member's_sign": {"agree": 3, "disagree": 0}, "on_each_pair's_order": {"agree": 1, "disagree": 0, "too_close_to_tell": 2}, "mean_difference": 0.193, "mean_absolute_difference_as_percent_of_the_mean_size": 72.5, "mean_absolute_difference_in_changes_between_members_as_percent_of_their_mean_size": 116.7}, "PBEsol against r²SCAN+rVV10": {"on_each_member's_sign": {"agree": 3, "disagree": 0}, "on_each_pair's_order": {"agree": 2, "disagree": 0, "too_close_to_tell": 1}, "mean_difference": 0.0467, "mean_absolute_difference_as_percent_of_the_mean_size": 17.5, "mean_absolute_difference_in_changes_between_members_as_percent_of_their_mean_size": 16.7}, "LDA against r²SCAN+rVV10": {"on_each_member's_sign": {"agree": 3, "disagree": 0}, "on_each_pair's_order": {"agree": 2, "disagree": 0, "too_close_to_tell": 1}, "mean_difference": -0.183, "mean_absolute_difference_as_percent_of_the_mean_size": 68.8, "mean_absolute_difference_in_changes_between_members_as_percent_of_their_mean_size": 166.7}}}, {"quantity": "the polar phase's d33 with its plane clamped, in pm/V", "methods_and_checks": ["DFT, for one domain at 0 K, from structures that the learned potential PET-MAD proposed. Each functional has its own relaxations. Signs are for an axis along the polarisation, as counted from the fluorite structure. This quantity wasn't checked against measurements in HfO2 or ZrO2."], "members": [{"member": "Hf0.5Zr0.5O2", "r²SCAN+rVV10": -0.54, "r²SCAN": -0.1, "PBEsol": -0.46, "LDA": -0.88}, {"member": "HfO2", "r²SCAN+rVV10": -0.65, "r²SCAN": -0.28, "PBEsol": -0.56, "LDA": -0.94}, {"member": "ZrO2", "r²SCAN+rVV10": -0.66, "r²SCAN": -0.11, "PBEsol": -0.57, "LDA": -1.18}], "agreement": {"margin": 0.05, "all methods": {"on_each_member's_sign": {"agree": 3, "disagree": 0}, "on_each_pair's_order": {"agree": 1, "disagree": 1, "too_close_to_tell": 1}}, "r²SCAN against r²SCAN+rVV10": {"on_each_member's_sign": {"agree": 3, "disagree": 0}, "on_each_pair's_order": {"agree": 1, "disagree": 0, "too_close_to_tell": 2}, "mean_difference": 0.453, "mean_absolute_difference_as_percent_of_the_mean_size": 73.5, "mean_absolute_difference_in_changes_between_members_as_percent_of_their_mean_size": 150.0}, "PBEsol against r²SCAN+rVV10": {"on_each_member's_sign": {"agree": 3, "disagree": 0}, "on_each_pair's_order": {"agree": 2, "disagree": 0, "too_close_to_tell": 1}, "mean_difference": 0.0867, "mean_absolute_difference_as_percent_of_the_mean_size": 14.1, "mean_absolute_difference_in_changes_between_members_as_percent_of_their_mean_size": 8.3}, "LDA against r²SCAN+rVV10": {"on_each_member's_sign": {"agree": 3, "disagree": 0}, "on_each_pair's_order": {"agree": 2, "disagree": 0, "too_close_to_tell": 1}, "mean_difference": -0.383, "mean_absolute_difference_as_percent_of_the_mean_size": 62.2, "mean_absolute_difference_in_changes_between_members_as_percent_of_their_mean_size": 191.7}}}, {"quantity": "the tetragonal phase's static permittivity normal to the film, with its fourfold axis along the film's normal", "methods_and_checks": ["DFT, for one domain at 0 K, from structures that the learned potential PET-MAD proposed. Each functional has its own relaxations. Against measurements, the static permittivity of stress-free cells in r²SCAN+rVV10 had errors of −31 to +145% (8 values) in HfO2 and its alloys and −11 to +27% (6 values) in ZrO2 and its alloys."], "members": [{"member": "Hf0.5Zr0.5O2", "r²SCAN+rVV10": 18.0, "r²SCAN": 18.0, "PBEsol": 19.3, "LDA": 19.5}, {"member": "HfO2", "note": "In every method the tetragonal cell has distorted with the cell's own period, and only 52% of the Hf and Zr that could have eight bonds keep them. That can halve its permittivity.", "r²SCAN+rVV10": 18.3, "r²SCAN": 18.1, "PBEsol": 19.5, "LDA": 19.5}, {"member": "ZrO2", "r²SCAN+rVV10": 18.6, "r²SCAN": 18.5, "PBEsol": 20.0, "LDA": 20.5}], "agreement": {"margin": 0.2, "all methods": {"on_each_member's_sign": {"agree": 3, "disagree": 0}, "on_each_pair's_order": {"agree": 2, "disagree": 0, "too_close_to_tell": 1}}, "r²SCAN against r²SCAN+rVV10": {"on_each_member's_sign": {"agree": 3, "disagree": 0}, "on_each_pair's_order": {"agree": 2, "disagree": 0, "too_close_to_tell": 1}, "mean_difference": -0.1, "mean_absolute_difference_as_percent_of_the_mean_size": 0.5, "mean_absolute_difference_in_changes_between_members_as_percent_of_their_mean_size": 33.3}, "PBEsol against r²SCAN+rVV10": {"on_each_member's_sign": {"agree": 3, "disagree": 0}, "on_each_pair's_order": {"agree": 2, "disagree": 0, "too_close_to_tell": 1}, "mean_difference": 1.3, "mean_absolute_difference_as_percent_of_the_mean_size": 7.1, "mean_absolute_difference_in_changes_between_members_as_percent_of_their_mean_size": 33.3}, "LDA against r²SCAN+rVV10": {"on_each_member's_sign": {"agree": 3, "disagree": 0}, "on_each_pair's_order": {"agree": 2, "disagree": 0, "too_close_to_tell": 1}, "mean_difference": 1.53, "mean_absolute_difference_as_percent_of_the_mean_size": 8.4, "mean_absolute_difference_in_changes_between_members_as_percent_of_their_mean_size": 116.7}}}, {"quantity": "the monoclinic phase's static permittivity normal to the film, with its long axis (when stress-free) along the film's normal and its twofold axis in the film's plane", "methods_and_checks": ["DFT, for one domain at 0 K, from structures that the learned potential PET-MAD proposed. Each functional has its own relaxations. Against measurements, the static permittivity of stress-free cells in r²SCAN+rVV10 had errors of −31 to +145% (8 values) in HfO2 and its alloys and −11 to +27% (6 values) in ZrO2 and its alloys."], "members": [{"member": "Hf0.5Zr0.5O2", "r²SCAN+rVV10": 15.0, "r²SCAN": 15.2, "PBEsol": 15.5, "LDA": 14.8}, {"member": "HfO2", "r²SCAN+rVV10": 14.2, "r²SCAN": 14.4, "PBEsol": 14.8, "LDA": 14.1}, {"member": "ZrO2", "r²SCAN+rVV10": 15.7, "r²SCAN": 15.9, "PBEsol": 16.3, "LDA": 15.5}], "agreement": {"margin": 0.2, "all methods": {"on_each_member's_sign": {"agree": 3, "disagree": 0}, "on_each_pair's_order": {"agree": 3, "disagree": 0}}, "r²SCAN against r²SCAN+rVV10": {"on_each_member's_sign": {"agree": 3, "disagree": 0}, "on_each_pair's_order": {"agree": 3, "disagree": 0}, "mean_difference": 0.2, "mean_absolute_difference_as_percent_of_the_mean_size": 1.3, "mean_absolute_difference_in_changes_between_members_as_percent_of_their_mean_size": 0.0}, "PBEsol against r²SCAN+rVV10": {"on_each_member's_sign": {"agree": 3, "disagree": 0}, "on_each_pair's_order": {"agree": 3, "disagree": 0}, "mean_difference": 0.567, "mean_absolute_difference_as_percent_of_the_mean_size": 3.8, "mean_absolute_difference_in_changes_between_members_as_percent_of_their_mean_size": 6.7}, "LDA against r²SCAN+rVV10": {"on_each_member's_sign": {"agree": 3, "disagree": 0}, "on_each_pair's_order": {"agree": 3, "disagree": 0}, "mean_difference": -0.167, "mean_absolute_difference_as_percent_of_the_mean_size": 1.1, "mean_absolute_difference_in_changes_between_members_as_percent_of_their_mean_size": 6.7}}}]}